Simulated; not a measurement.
{"formula": "BaScAs", "space_group": "P4/nmm", "property": "one free layer's structure and bands, and the energy to peel it off the crystal", "method": {"name": "r²SCAN+rVV10", "program": "dft", "known_error": "Layers with moments or a Hubbard U are all but untested against measurement, and in our tests of r²SCAN+rVV10 on others its exfoliation energies lay within the wide scatter of measurements for three crystals and 35% under the one measurement for a fourth, and of gapless layers only graphene has been compared, whose work function it put 0.3 eV too low."}, "notes": ["The layer's values leave out spin–orbit coupling.", "The free layer keeps the order of spins that it has within the crystal, and no other was tried.", "r²SCAN can give a metal moments that the real one lacks, so the layer's may be false, and so may the bands that it has with them.", "The layer was relaxed with about 14 Å of vacuum between its images, keeping its symmetry, and wasn't tested for distortions or unstable vibrations. Its cell is converged to about 0.3% by its stress, with any steps made between relaxations in fixed cells.", "The space group and the ground state are the bulk crystal's, as are the sizes of the errors in the later notes, though their warnings about the method hold for the layer too.", "The remaining notes are on the crystal's structure and ground state.", "r²SCAN+rVV10 can give a metal moments that are too large, or that the real one lacks, and can choose the wrong order."], "caution": "Some of these results are doubtful; see the notes after them.", "values": {"exfoliation_energy_meV_per_Å2": 41.5, "exfoliation_energy_meV_per_atom": 131, "layer_band_gap_eV": 0.0, "layer_states_at_fermi_level_per_eV_per_atom": 0.53, "layer_work_function_eV": 2.74, "layer_magnetic_order": "ferromagnetic", "layer_net_moment_μB_per_formula_unit": 0.09, "layer_thickness_between_outermost_nuclei_Å": 6.29, "layer_strain_when_freed_percent": -0.5, "layer_spacing_in_the_crystal_Å": 10.51, "shortest_contact_between_layers_Å": 5.07}, "structure": {"free_layer": {"layer_group_in_its_standard_setting": "p4/nmm", "cell": {"a": 4.321, "b": 4.321, "gamma": 90.0}, "columns": ["element", "x", "y", "height_Å", "moment_within_its_sphere_μB"], "atoms": [["Ba", 0.5, 0.5, -3.144, -0.02], ["Ba", 0.0, 0.0, 3.144, -0.02], ["Sc", 0.0, 0.5, 0.0, 0.12], ["Sc", 0.5, 0.0, 0.0, 0.12], ["As", 0.0, 0.0, -1.785, -0.01], ["As", 0.5, 0.5, 1.785, -0.01]], "relaxed_in": "r²SCAN+rVV10"}, "bulk_crystal": {"origin_choice": 2, "cell": {"a": 4.342, "c": 10.506}, "sites": [["Ba", "2c", 0.25, 0.25, 0.3081], ["Sc", "2a", 0.75, 0.25, 0], ["As", "2c", 0.25, 0.25, 0.8338]], "relaxed_in": "r²SCAN+rVV10", "starting_structure": "a calculated one from the Alexandria database"}}, "ground_state": {"method": "r²SCAN+rVV10", "program": "dft", "energy_above_hull_meV_per_atom": 27, "magnetic_order": "ferromagnetic"}, "notes_on_the_results": {"notes": ["Those differ slightly, which adds to the error of any difference between the runs, and can by itself fail a check.", "The shortest contact between the crystal's layers is Ba–Ba, which may be partly a chemical bond, unlike those in the van der Waals crystals of our tests."]}, "run_times": {"this_property": ["r²SCAN+rVV10 single point, 2 runs (6 atoms, 1,183 k-points, spin-polarised): 26 to 87 s each on 16 vCPUs (Intel Xeon).", "r²SCAN+rVV10 single point, 3 runs (6 atoms, 169 k-points, spin-polarised, cell with vacuum): 65 s to 1.9 min each on 4 vCPUs (Intel Xeon), summing to 4.5 min.", "r²SCAN+rVV10 relaxation in a fixed cell, 3 runs (6 atoms, 169 k-points, spin-polarised, cell with vacuum): from 51 s to 2.0 min (both of those: 4 steps) on 16 vCPUs, summing to 4.2 min.", "r²SCAN+rVV10 single point with band energies (6 atoms, 169 k-points, bands at 77 k-points, spin-polarised, cell with vacuum): 19 s on 16 vCPUs (AMD EPYC).", "Together these used 2.0 vCPU-hours."]}}